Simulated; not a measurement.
{"material": "Pm-3m HfRu(100) on Fd-3m LiZn(100)", "family": "joints between two conductors", "design": {"substrate": "LiZn", "film": "HfRu", "fit": 1}, "method": "One abrupt interface between two stoichiometric slabs in vacuum, at 0 K, with the film strained to the substrate. Each crystal was relaxed beforehand in r²SCAN+rVV10 in VASP. The learned potential PET-MAD ranked its faces and endings, and with D3 chose the arrangement, and but for a ferromagnet set the film's thinning and inner displacements and each slab's far face, which DFT holds as they are. r²SCAN+rVV10 in our DFT code (PAW, 480 eV, dipole correction) relaxed up to 6 Å on each side of the interface, and the same atoms of each slab alone, for up to three pairs of endings. The values are those of the pair with the highest work of separation less what its two cuts cost in the potential.", "check_against_measurements": {"summary": "The works were compared with published values for 30 pairs. The 6 pairs of solid elements, whose values rest on estimated surface energies, were 0.27 J/m² off (root mean square), but the 24 of a metal on a carbide, nitride or boride, mostly measured as liquid drops and then raised by 28% (the median by which the solid metals' calculated surface energies exceed their liquids' measured surface tensions), were 1.3 J/m² too high on average, and their differences hardly beat predicting none (1.15 against 1.26 J/m²). The work functions of 41 faces, nearly all of elements, were 0.31 eV off, and 0.11 eV too low on average. Works between other compounds, and the distance, are unchecked. About a fifth of the library was added after this comparison: most of its magnets, ordered alloys and semimetals, every crystal of over 24 atoms, and those with Pr, Nd or a noble gas.", "properties": {"work of separation": {"bar": "missed, with an error in a change of 1.18 J/m², against a bar of 0.45 and 1.44 for predicting no change", "least_change_taken_as_resolved": "1.45 J/m²"}, "contact potential": {"bar": "missed, with an error in a change of 0.41 eV, against a bar of 0.30 and 0.82 for predicting no change", "least_change_taken_as_resolved": "0.45 eV"}}}, "warnings": ["Nothing tests whether the two crystals would react, or whether this interface could be grown. Other faces, endings or oxygen contents can give very different values."], "caution": "Some of these results are doubtful; see the notes after them.", "substrate": {"formula": "LiZn", "space_group": "Fd-3m", "lattice_lengths_A": [6.076, 6.076, 6.076], "face": "(100)", "cells_in_the_ending": 1, "outer_planes_before_relaxing": "LiZn, LiZn at 1.5 Å", "bare_work_function_eV": 3.35}, "film": {"formula": "HfRu", "space_group": "Pm-3m", "lattice_lengths_A": [3.219, 3.219, 3.219], "face": "(100)", "cells_in_the_ending": 1, "outer_planes_before_relaxing": "Ru, Hf at 1.6 Å", "bare_work_function_eV": 4.0}, "fit": "9 cells of HfRu(100) on 5 of LiZn(100), with [001] along [01-3], in 92.3 Å² and 152 atoms; the film is strained by −0.5% and −0.5% in the plane and +0.4% along its normal", "values": {"work_of_separation_J_per_m2": 3.23, "shortest_distance_across_A": 2.46, "contact_potential_eV": 0.65}, "standard_errors": {}, "definitions": {"work_of_separation_J_per_m2": "The energy to part the interface into two relaxed slabs, with the film still strained.", "shortest_distance_across_A": "The shortest distance between an atom of the substrate and one of the film.", "contact_potential_eV": "The film's work function less the substrate's, on the bare faces that join."}, "search": ["the learned potential PET-MAD, with D3's dispersion, relaxed 32 placings of 2 pairs of endings, and has a work of separation of 3.49 J/m² for this one", "LiZn ends, before relaxing and in one cell of its face, in LiZn, LiZn at 1.5 Å", "HfRu ends, before relaxing and in one cell of its face, in Ru, Hf at 1.6 Å"], "other_endings": ["in the same DFT with HfRu ending in Hf, Ru at 1.6 Å, which ranks 0.87 J/m² behind: contact potential +1.10 eV and work of separation 2.35 J/m²"], "bonding": "shortest distance across 2.46 Å (Ru–Li, the film's atom first); contacts within 1.17 times their covalent radii and 0.7 Å of both atoms' shortest: Ru–Li 21.7 per nm² at 2.46–3.13 Å, Ru–Zn 26.0 per nm² at 2.49–2.95 Å, Hf–Zn 5.4 per nm² at 2.79–2.90 Å, Hf–Li 4.3 per nm² at 2.88–2.97 Å", "structure": {"cell_A": [[4.297, 8.593, 0.0], [-8.593, 4.297, 0.0], [0.0, 0.0, 38.4]], "symbols": "Li Zn Li Zn Li Zn Li Zn Li Zn Li Zn Li Zn Li Zn Li Zn Li Zn Li Zn Li Zn Li Zn Li Zn Li Zn Li Zn Li Zn Li Zn Li Zn Li Zn Li Zn Li Zn Li Zn Li Zn Li Zn Li Zn Li Zn Li Zn Li Zn Li Zn Li Zn Li Zn Li Zn Li Zn Li Zn Li Zn Li Zn Li Zn Li Zn Li Zn Hf Ru Hf Ru Hf Ru Hf Ru Hf Ru Hf Ru Hf Ru Hf Ru Hf Ru Hf Ru Hf Ru Hf Ru Hf Ru Hf Ru Hf Ru Hf Ru Hf Ru Hf Ru Hf Ru Hf Ru Hf Ru Hf Ru Hf Ru Hf Ru Hf Ru Hf Ru Hf Ru Hf Ru Hf Ru Hf Ru Hf Ru Hf Ru Hf Ru Hf Ru Hf Ru Hf Ru", "substrate_atoms": 80, "positions_from_the_learned_potential_A": [[-2.15, 4.3, 7.27], [-4.3, 6.45, 7.71], [-2.15, 6.45, 9.1], [-4.3, 4.3, 9.01], [-4.3, 6.45, 10.61], [-2.15, 4.3, 10.53], [-4.3, 4.3, 12.04], [-2.15, 6.45, 12.04], [-2.46, 4.28, 13.63], [-4.37, 6.51, 13.41], [-2.17, 6.65, 14.72], [-4.38, 5.69, 15.74], [-2.5, 6.86, 17.32], [-2.12, 4.52, 16.21], [-4.42, 5.45, 18.4], [-0.05, 7.03, 18.55], [-2.15, 8.6, 7.27], [-4.3, 10.74, 7.71], [-2.15, 10.74, 9.1], [-4.3, 8.59, 9.01], [-4.3, 10.74, 10.61], [-2.15, 8.59, 10.53], [-4.3, 8.59, 12.04], [-2.15, 10.74, 12.04], [-2.13, 8.68, 13.41], [-4.2, 10.72, 13.67], [-2.05, 10.48, 15.27], [-4.21, 8.46, 15.07], [-4.01, 10.74, 16.86], [-0.7, 9.11, 17.25], [-3.07, 8.82, 18.48], [-1.62, 11.29, 18.46], [-6.45, 4.3, 7.27], [-0.01, 2.15, 7.71], [-6.45, 6.45, 9.1], [-0.0, 0.0, 9.01], [-0.0, 2.15, 10.61], [-6.44, 4.3, 10.53], [-8.59, 4.3, 12.04], [-6.45, 6.45, 12.04], [-6.28, 4.36, 13.93], [-0.03, 2.06, 13.58], [-6.71, 6.76, 15.31], [4.28, 8.58, 15.3], [-0.53, 2.15, 16.9], [-6.56, 4.69, 16.96], [4.2, 8.53, 18.43], [-7.17, 6.84, 18.5], [2.15, 4.3, 7.27], [-0.01, 6.45, 7.71], [2.15, 6.45, 9.1], [-0.0, 4.3, 9.01], [-0.0, 6.45, 10.61], [2.15, 4.3, 10.53], [0.0, 4.3, 12.04], [2.15, 6.45, 12.04], [-6.45, 8.58, 13.45], [0.1, 6.49, 13.51], [2.36, 6.1, 15.25], [-0.13, 4.27, 14.78], [-0.11, 6.58, 16.1], [-5.18, 7.84, 17.24], [0.72, 4.58, 17.25], [2.74, 5.74, 18.48], [2.15, 8.6, 7.27], [-0.01, 10.74, 7.71], [-2.15, 2.15, 9.1], [-0.0, 8.59, 9.01], [-4.3, 2.15, 10.61], [2.15, 8.59, 10.53], [0.0, 8.59, 12.04], [-2.15, 2.15, 12.04], [2.25, 8.42, 13.63], [-0.03, 10.73, 13.46], [-2.22, 1.96, 15.04], [0.05, 8.74, 14.96], [-4.26, 3.13, 16.5], [2.01, 8.1, 16.97], [-2.88, 1.55, 18.45], [-1.61, 4.17, 18.54], [-2.96, 8.5, 31.13], [-0.81, 9.2, 29.57], [-2.96, 8.49, 27.88], [-0.82, 9.21, 26.28], [-2.96, 8.49, 24.62], [-0.82, 9.2, 23.07], [-2.97, 8.49, 21.32], [-0.82, 9.21, 19.85], [-1.53, 11.36, 31.13], [-3.68, 3.47, 29.57], [-1.53, 11.36, 27.88], [-3.68, 3.48, 26.28], [-1.53, 11.36, 24.63], [-3.68, 3.47, 23.08], [-1.54, 11.34, 21.37], [-3.71, 3.47, 19.94], [-4.39, 5.63, 31.13], [-2.25, 6.34, 29.57], [-4.39, 5.63, 27.88], [-2.25, 6.34, 26.28], [-4.4, 5.63, 24.62], [-2.25, 6.34, 23.07], [-4.4, 5.62, 21.31], [-2.21, 6.33, 19.92], [-0.1, 7.06, 31.13], [2.05, 7.77, 29.57], [-0.1, 7.06, 27.88], [2.05, 7.77, 26.28], [-0.1, 7.06, 24.63], [2.05, 7.78, 23.07], [-0.09, 7.07, 21.36], [2.05, 7.82, 19.83], [1.34, 9.93, 31.13], [-0.81, 2.04, 29.57], [1.34, 9.92, 27.88], [-0.82, 2.05, 26.28], [1.33, 9.92, 24.62], [-0.81, 2.04, 23.07], [1.33, 9.93, 21.33], [-0.77, 2.09, 19.91], [-1.53, 4.2, 31.13], [0.62, 4.91, 29.57], [-1.53, 4.2, 27.88], [0.62, 4.91, 26.28], [-1.53, 4.2, 24.63], [0.62, 4.91, 23.07], [-1.52, 4.19, 21.37], [0.63, 4.89, 19.89], [2.77, 5.63, 31.13], [-3.68, 10.64, 29.57], [2.77, 5.63, 27.88], [-3.68, 10.64, 26.28], [2.77, 5.63, 24.62], [-3.68, 10.64, 23.08], [2.76, 5.63, 21.34], [-3.72, 10.68, 19.94], [4.2, 8.5, 31.13], [-6.54, 4.91, 29.57], [4.2, 8.49, 27.88], [-6.54, 4.91, 26.28], [4.2, 8.49, 24.62], [-6.54, 4.91, 23.08], [4.2, 8.5, 21.34], [-6.53, 4.83, 19.88], [1.34, 2.77, 31.13], [-5.11, 7.77, 29.57], [1.34, 2.76, 27.88], [-5.11, 7.77, 26.28], [1.34, 2.76, 24.62], [-5.11, 7.78, 23.07], [1.36, 2.75, 21.34], [-5.12, 7.8, 19.83]], "relaxed_positions_A": [[-2.15, 4.3, 7.27], [-4.3, 6.45, 7.71], [-2.15, 6.45, 9.1], [-4.3, 4.3, 9.01], [-4.3, 6.45, 10.61], [-2.15, 4.3, 10.53], [-4.3, 4.3, 12.04], [-2.15, 6.45, 12.04], [-2.46, 4.28, 13.66], [-4.37, 6.51, 13.42], [-2.17, 6.66, 14.78], [-4.4, 5.65, 15.77], [-2.55, 6.93, 17.37], [-2.14, 4.53, 16.34], [-4.43, 5.48, 18.44], [-0.05, 7.06, 18.66], [-2.15, 8.6, 7.27], [-4.3, 10.74, 7.71], [-2.15, 10.74, 9.1], [-4.3, 8.59, 9.01], [-4.3, 10.74, 10.61], [-2.15, 8.59, 10.53], [-4.3, 8.59, 12.04], [-2.15, 10.74, 12.04], [-2.13, 8.66, 13.41], [-4.22, 10.73, 13.65], [-2.07, 10.45, 15.3], [-4.24, 8.48, 15.09], [-4.01, 10.77, 16.91], [-0.73, 9.12, 17.35], [-3.07, 8.85, 18.55], [-1.6, 11.29, 18.56], [-6.45, 4.3, 7.27], [-0.01, 2.15, 7.71], [-6.45, 6.45, 9.1], [-0.0, 0.0, 9.01], [-0.0, 2.15, 10.61], [-6.44, 4.3, 10.53], [-8.59, 4.3, 12.04], [-6.45, 6.45, 12.04], [-6.3, 4.35, 13.91], [-0.04, 2.07, 13.55], [-6.73, 6.74, 15.34], [4.28, 8.59, 15.33], [-0.53, 2.16, 16.97], [-6.57, 4.67, 17.03], [4.21, 8.56, 18.49], [-7.13, 6.81, 18.6], [2.15, 4.3, 7.27], [-0.01, 6.45, 7.71], [2.15, 6.45, 9.1], [-0.0, 4.3, 9.01], [-0.0, 6.45, 10.61], [2.15, 4.3, 10.53], [0.0, 4.3, 12.04], [2.15, 6.45, 12.04], [-6.46, 8.59, 13.46], [0.09, 6.49, 13.54], [2.34, 6.13, 15.28], [-0.15, 4.25, 14.86], [-0.13, 6.55, 16.21], [-5.18, 7.89, 17.31], [0.81, 4.56, 17.3], [2.76, 5.77, 18.58], [2.15, 8.6, 7.27], [-0.01, 10.74, 7.71], [-2.15, 2.15, 9.1], [-0.0, 8.59, 9.01], [-4.3, 2.15, 10.61], [2.15, 8.59, 10.53], [0.0, 8.59, 12.04], [-2.15, 2.15, 12.04], [2.24, 8.43, 13.61], [-0.03, 10.69, 13.47], [-2.21, 1.95, 15.09], [0.07, 8.73, 15.05], [-4.29, 3.09, 16.51], [2.04, 8.07, 17.1], [-2.89, 1.56, 18.49], [-1.56, 4.17, 18.65], [-2.95, 8.5, 31.17], [-0.8, 9.21, 29.62], [-2.95, 8.5, 27.92], [-0.8, 9.22, 26.32], [-2.95, 8.5, 24.67], [-0.8, 9.21, 23.13], [-2.96, 8.5, 21.41], [-0.81, 9.22, 19.95], [-1.51, 11.37, 31.17], [-3.66, 3.48, 29.62], [-1.51, 11.37, 27.92], [-3.67, 3.49, 26.32], [-1.52, 11.36, 24.68], [-3.67, 3.49, 23.13], [-1.52, 11.35, 21.46], [-3.68, 3.49, 20.01], [-4.38, 5.64, 31.17], [-2.23, 6.35, 29.62], [-4.38, 5.64, 27.92], [-2.23, 6.35, 26.32], [-4.38, 5.64, 24.67], [-2.24, 6.36, 23.12], [-4.38, 5.64, 21.4], [-2.2, 6.33, 19.98], [-0.08, 7.07, 31.17], [2.06, 7.78, 29.62], [-0.08, 7.07, 27.92], [2.06, 7.78, 26.32], [-0.09, 7.07, 24.68], [2.06, 7.79, 23.12], [-0.08, 7.08, 21.45], [2.07, 7.84, 19.93], [1.35, 9.94, 31.17], [-0.8, 2.05, 29.62], [1.35, 9.93, 27.92], [-0.8, 2.05, 26.32], [1.35, 9.93, 24.68], [-0.8, 2.05, 23.13], [1.35, 9.94, 21.42], [-0.76, 2.09, 19.99], [-1.51, 4.21, 31.17], [0.63, 4.92, 29.62], [-1.51, 4.2, 27.92], [0.63, 4.92, 26.32], [-1.52, 4.2, 24.68], [0.63, 4.92, 23.13], [-1.51, 4.2, 21.46], [0.64, 4.9, 19.96], [2.78, 5.64, 31.17], [-3.66, 10.64, 29.62], [2.78, 5.64, 27.92], [-3.67, 10.65, 26.32], [2.78, 5.63, 24.68], [-3.67, 10.65, 23.14], [2.77, 5.64, 21.43], [-3.71, 10.71, 20.02], [4.22, 8.5, 31.17], [-6.53, 4.92, 29.62], [4.21, 8.5, 27.92], [-6.53, 4.92, 26.32], [4.21, 8.5, 24.68], [-6.53, 4.92, 23.13], [4.21, 8.51, 21.44], [-6.52, 4.83, 19.98], [1.35, 2.78, 31.17], [-5.1, 7.78, 29.62], [1.35, 2.77, 27.92], [-5.1, 7.78, 26.32], [1.35, 2.77, 24.68], [-5.1, 7.79, 23.12], [1.37, 2.76, 21.43], [-5.11, 7.81, 19.91]], "largest_force_eV_per_A": 0.028}, "notes_on_the_results": {"known_limit": "Where a line on other endings gives only their values, their warnings weren't printed. Such an ending may have a field, charge in its bands, next to no gap or rearranged atoms, as about half of those in a test of junctions did. ", "warnings": ["The interface has rearranged, moving an atom of Zn in LiZn by 2.3 Å. The work includes that, and another search could end elsewhere."]}, "run_times": ["structure search with the learned potential PET-MAD and D3 (152 atoms): 266 s on 16 vCPUs (AMD EPYC).", "r²SCAN+rVV10 relaxation of a slab in our DFT code, 5 runs (72 to 152 atoms): 55 to 464 s each on 16 vCPUs (AMD EPYC).", "r²SCAN+rVV10 single point of a slab in our DFT code, 2 runs (152 atoms): 256 to 383 s each on 60 vCPUs (AMD EPYC, Intel Xeon).", "r²SCAN+rVV10 single point of a slab in our DFT code, 3 runs (72 to 80 atoms): 63 to 144 s each on 16 vCPUs (AMD EPYC, Intel Xeon)."]}